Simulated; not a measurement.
{"property": "core-level binding energies and their shifts (XPS)", "surface": "α-cristobalite SiO₂(101) with 4.9 F per nm²", "species": "pyridine (pyridine), adsorbed whole. Its N is bonded to 1 Si of the surface.", "structure_from": "r²SCAN+rVV10 in our DFT code relaxed it, after a search with a learned potential. It's the lowest structure found in which the adsorbate stays whole, and its reactions, which may lead lower, weren't searched for. In that functional it lies at -0.62 eV from the clean slab and the free adsorbate.", "series": ["Core levels after adsorption of pyridine on fluorinated crystalline oxides, changing the oxide", "Core levels after adsorption of pyridine on fluorinated SiO₂, changing its form and face", "Core levels after adsorption of pyridine on α-cristobalite SiO₂(101), changing how the surface is ended"], "slab": "The slab was cut from the bulk crystal, with two sheets of tetrahedra. Its lowest layers are held at the bulk's places, and their cut bonds are capped with H. Its top was annealed with the learned potential PET-MAD-S 1.6, and r²SCAN+rVV10 then chose among several forms. Here its cell has 56 O, 32 Si, 13 H, 8 F, 5 C and N in all, on 1.63 nm², which makes 0.61 of the added species per nm².", "definition": "A binding energy is the energy that takes one electron out of that atom's core shell, with the other electrons relaxed and the nuclei held, as in the main line of an X-ray photoelectron spectrum (XPS). It counts from the clean face's vacuum level, with the substrate's own lines held where they are on the clean face, as spectra are aligned in practice. A measured spectrum counts from the sample's Fermi level, and so lies several eV lower, so it's the distances between the lines here, the substrate's included, that compare with one. A shift is this line less the other, so that a positive one is a higher binding energy. Its initial-state part is the change in the depth of the shell's Kohn–Sham level without a hole, and its final-state part is the rest, which is negative where the hole is better screened. Satellites, multiplets and vibrations are left out.", "method": "Plane-wave PAW DFT in VASP 6.6.1, in r²SCAN, HSE06 and PBEsol, all on that one structure, with a cutoff of 450 eV, real-space projectors, Gaussian smearing of 0.05 eV, the Γ point, and the Coulomb kernel cut off across the vacuum. The PAW files are O, Si_GW, H, F, C and N_GW. Each energy is the difference of two self-consistent total energies, with and without the hole (ΔSCF). The hole is spherical and has no spin, and the rest of the core is frozen. The runs have no spin. The electron leaves the slab. Our own classical correction turns the thin slab, with a hole in every cell, into a thick solid with one hole. It treats the hole as a charge in a layered dielectric (after Komsa and Pasquarello, Phys. Rev. Lett. 110, 095505, 2013), whose permittivity is the slab's own answer to a field in r²SCAN. With a hole the bands' fillings are held, with few or no empty bands, so VASP's warnings of too few bands and of their order are expected. The energy is minimised until a step gains under 3 meV, or for at most 16 steps (twice, if those still gain over 30), in PBEsol from the ground state's orbitals, and then in each other functional from the last one's. That aims at the state which grows out of the ground state, though where the hole pulls an empty level down, electrons can drift into it. Charges are Bader's, from critic2, and count the hole's own. They're only a rough guide to a shift, since a hole makes its atom's basin swell, and the border between two atoms of one element moves easily. So a species' gain of Bader electrons overstates what the hole draws from the slab, most of all where its atom is bonded to the surface. A bond here is a distance within about 0.4 Å of the sum of two covalent radii.", "scale": "The calculation gives only differences, so each functional is made to match one measured line of each element, which no shift depends on: N 1s at 405.52 eV in NH3 gas (as given by Jana and Herbert, 2023); C 1s at 290.84 eV in CH4 gas (as given by Wang and Chong, 2025); Si 2p3/2 at 107.1 eV in SiH4 gas (our estimate from the 107.3 eV that Ozaki et al., 2016 give for Si 2p, which we take for the doublet's centre); O 1s at 539.9 eV in H2O gas (as given by Ozaki et al., 2016).", "known_errors": "Our lab check was on OH, water and small molecules on oxides, half of them on TiO₂. r²SCAN missed 14 measured shifts between two lines of one element in one sample by 0.30 eV on average, or 11% of their mean size (HSE06 by 0.31 eV and PBEsol by 0.29 eV), and by 1.1 at most, and had the right sign in 14 of the 14 of 0.2 eV or more. It missed 4 distances between lines of unlike elements by 0.34 eV on average, or 0.16% (HSE06 by 0.26 eV and PBEsol by 0.53 eV), and by 0.5 at most. That met our own marks. It had no case like this one, with such a species on this sort of substrate, so these values' errors may be larger. On the molecules by which we chose the PAW files, r²SCAN's shifts differed on average from those of all-electron PySCF, whose whole core relaxes, by 0.04 eV for N (1%; 8 molecules; 0.02 eV in the final-state part alone), 0.05 eV for C (1%; 10 molecules; 0.03 eV in the final-state part alone), 0.18 eV for Si (7%; 6 molecules; 0.11 eV in the final-state part alone) and 0.03 eV for O (2%; 8 molecules; 0.05 eV in the final-state part alone). In tests on a few insulators and semiconductors, a line moved by 0.03 eV on average and 0.16 at most with the holes twice as far apart, at the same coverage (21 holes, in PBEsol); by 0.03 eV on average and 0.10 at most with a thicker slab (9 holes, in PBEsol); by 0.01 eV on average and 0.08 at most with a finer k-mesh (15 holes, in PBEsol); by 0.03 eV on average and 0.13 at most with a cutoff of 600 eV and exact projectors (9 holes, in r²SCAN). Between our thin slabs of one compound, the distance of the substrate's own lines from each other varies by up to about 0.4 eV (0.7 in SrTiO₃). No shift of a surface species from a free molecule was checked against measurements, and such a one also has the error of the face's vacuum level. The lines are for this coverage, and include the field of the species in the other cells. In three PBEsol tests outside metals, a quarter of the coverage moved a line by 0.14 to 0.37 eV, or 14 to 27% of the species' change to the vacuum level. A line also depends on its structure: bonds 0.02 Å shorter moved one molecule's Hf 4f by 0.22 eV.", "substrate": {"about": "Its own lines are of a hole on one atom near the clean slab's middle, which is only 4 Å under its outermost atoms, moved by their initial-state shifts to the mean of that element's atoms there.", "binding_energy_eV": {"Si 2p3/2": {"r²SCAN": 109.78, "HSE06": 109.84, "PBEsol": 109.51}, "O 1s": {"r²SCAN": 538.98, "HSE06": 538.97, "PBEsol": 538.93}}, "electronic_permittivity_in_the_slab's_middle_in_r²SCAN": 2.2, "change_of_the_vacuum_level_from_the_clean_face's_in_r²SCAN_eV": -1.09}, "lines": [{"line": "N 1s", "atom": "N1", "which_is": "N in pyridine, bonded to 2 C, and to Si of the surface", "atoms_like_it_with_itself": 1, "bond_lengths_ang": {"C": [1.34, 1.34], "surface Si": [2.11]}, "height_over_the_clean_face's_outermost_heavy_atom_ang": 0.5, "binding_energy_eV": {"r²SCAN": 406.33, "HSE06": 406.39, "PBEsol": 406.39}, "shifts": [{"from": "free pyridine's N bonded to 2 C", "eV": {"r²SCAN": 1.75, "HSE06": 1.78, "PBEsol": 1.71}, "initial-state_part_in_r²SCAN_eV": 2.68, "final-state_part_in_r²SCAN_eV": -0.93}], "in_r²SCAN": {"bader_charge_without_and_with_the_hole_e": [-1.4, -1.23], "species'_gain_of_bader_electrons_with_the_hole": 0.11, "correction_for_the_hole's_images_already_included_eV": 2.2}}, {"line": "C 1s", "atom": "C2", "which_is": "C in pyridine, bonded to H, N and C", "atoms_like_it_with_itself": 2, "bond_lengths_ang": {"H": [1.08], "N": [1.34], "C": [1.38]}, "height_over_the_clean_face's_outermost_heavy_atom_ang": 1.1, "binding_energy_eV": {"r²SCAN": 292.41, "HSE06": 292.49, "PBEsol": 292.4}, "shifts": [{"from": "free pyridine's C bonded to H, N and C", "eV": {"r²SCAN": 1.07, "HSE06": 1.09, "PBEsol": 1.01}, "initial-state_part_in_r²SCAN_eV": 1.84, "final-state_part_in_r²SCAN_eV": -0.77}], "in_r²SCAN": {"bader_charge_without_and_with_the_hole_e": [0.43, -0.7], "species'_gain_of_bader_electrons_with_the_hole": 0.09, "correction_for_the_hole's_images_already_included_eV": 2.23}}, {"line": "C 1s", "atom": "C3", "which_is": "C in pyridine, bonded to H and 2 C", "atoms_like_it_with_itself": 3, "bond_lengths_ang": {"H": [1.08], "C": [1.38, 1.39]}, "height_over_the_clean_face's_outermost_heavy_atom_ang": 2.2, "binding_energy_eV": {"r²SCAN": 291.69, "HSE06": 291.74, "PBEsol": 291.74}, "shifts": [{"from": "free pyridine's C bonded to H and 2 C (the one at 290.70 eV in r²SCAN, 1.39 and 1.39 Å from its heavy neighbours)", "eV": {"r²SCAN": 0.99, "HSE06": 1.0, "PBEsol": 0.93}, "initial-state_part_in_r²SCAN_eV": 1.65, "final-state_part_in_r²SCAN_eV": -0.66}], "in_r²SCAN": {"bader_charge_without_and_with_the_hole_e": [0.06, -1.22], "species'_gain_of_bader_electrons_with_the_hole": 0.08, "range_of_the_like_atoms'_initial-state_shifts_from_this_one_eV": [0.0, 0.29], "correction_for_the_hole's_images_already_included_eV": 2.26}}, {"line": "Si 2p3/2", "atom": "Si4", "which_is": "surface Si bonded to F and 3 O, and to N of the species", "atoms_like_it_with_itself": 1, "bond_lengths_ang": {"F": [1.6], "O": [1.64, 1.64, 1.69], "species N": [2.11]}, "height_over_the_clean_face's_outermost_heavy_atom_ang": -1.2, "binding_energy_eV": {"r²SCAN": 109.68, "HSE06": 109.76, "PBEsol": 109.38}, "shifts": [{"from": "the substrate's own line", "eV": {"r²SCAN": -0.1, "HSE06": -0.09, "PBEsol": -0.13}, "initial-state_part_in_r²SCAN_eV": 0.05, "final-state_part_in_r²SCAN_eV": -0.15}], "in_r²SCAN": {"bader_charge_without_and_with_the_hole_e": [3.24, 3.43], "correction_for_the_hole's_images_already_included_eV": 2.01}}], "agreement_of_the_functionals": {"shifts_whose_sign_they_agree_on": 3, "shifts_whose_sign_they_disagree_on": 0, "other_shifts_within_0.1_eV_of_zero_in_one_or_more": 1, "their_mean_span": "0.06 eV, or 7% of the shifts' mean size"}, "clean_face's_top_atoms'_binding_energies_in_r²SCAN_eV": ["Si bonded to F and 3 O, 1.4 Å deep: 110.02", "Si bonded to 4 O, 2.4 Å deep: 109.81", "Si bonded to F and 3 O, 1.9 Å deep: 110.06", "Si bonded to 4 O, 2.9 Å deep: 109.77"], "structure": {"about": "In Å, with z along the outward normal. The atoms with lines are numbered, and the rest of the species and the slab's nearest atoms follow.", "cell_ang": [[12.857, 0.0, 0.0], [-2.052, 12.692, 0.0], [0.0, 0.0, 22.0]], "atoms": ["N1 0.00 0.00 0.00", "C2 -1.12 -0.28 0.69", "C3 -1.54 0.50 1.75", "Si4 0.38 -1.20 -1.70", "C -0.80 1.61 2.11", "C 0.73 1.06 0.36", "C 0.36 1.90 1.41", "H -1.12 2.24 2.93", "H -2.46 0.23 2.26", "H -1.68 -1.14 0.36", "H 1.63 1.24 -0.20", "H 0.97 2.75 1.65", "F 0.25 -2.37 -0.61", "O -0.97 -0.47 -2.26", "O 1.78 -0.35 -1.83", "O 0.60 -2.25 -3.00", "F -3.42 -2.39 -0.93", "O 2.80 2.00 -2.45", "F 1.98 3.88 -0.90", "Si 2.68 0.44 -2.88", "Si 1.55 -3.48 -3.35", "Si 1.94 3.35 -2.38", "Si -2.13 -0.44 -3.37", "F -3.53 1.39 -0.47", "O 0.42 3.03 -2.79", "O 2.80 -3.52 -2.32", "O 2.04 0.33 -4.36"]}, "run_times": ["the ground state of a slab in VASP, in PBEsol and then r²SCAN and then HSE06, with its answer to a field (115 atoms): 1,297 s on 16 vCPUs (AMD EPYC).", "a core hole of a slab in VASP, in PBEsol and then r²SCAN and then HSE06, 4 runs (115 atoms): 755 to 1,074 s each on 16 vCPUs (AMD EPYC, Intel Xeon)."]}